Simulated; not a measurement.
{"formula": "GaTe", "space_group": "C2/m", "property": "the elastic constants, and the bulk, shear and Young's moduli, in a hybrid", "method": {"name": "small strains in a hybrid, starting from the crystal as relaxed in PBE0", "program": "dft", "run_in": "PBE0", "as_run": ["The DFT code strained the relaxed crystal in PBE0. Its stresses are corrected for a coarse k-mesh by runs of r²SCAN."], "by_quantity": ["bulk modulus: PBE0, Hill's mean"], "in_general": "The crystal is strained slightly along each independent direction, in the hybrid that relaxed it and its own magnetic order. Each cell's atoms are relaxed on a coarse k-mesh, and r²SCAN's change of stress on a fine one corrects for that, except in a magnetic or correlated insulator, or where a strain nearly closes r²SCAN's gap. The moduli are Hill's means at 0 K. The DFT code relaxes the crystal and each strained cell's atoms, and gives the stresses. Our own scripts combine them and fit the constants."}, "notes": ["The DFT code strained the relaxed crystal in PBE0. Its stresses are corrected for a coarse k-mesh by runs of r²SCAN."], "caution": "Some of these results are doubtful; see the notes after them.", "values": {"bulk_modulus_in_GPa": 11, "shear_modulus_in_GPa": 8, "Young's_modulus_in_GPa": 19}, "structure": {"cell": {"a": 18.723, "b": 4.105, "c": 11.02, "beta": 109.32}, "sites": [["Ga", "4i", 0.0621, 0, 0.0846], ["Ga", "4i", 0.2641, 0, 0.6937], ["Ga", "4i", 0.359, 0, 0.5864], ["Te", "4i", 0.0473, 0, 0.3194], ["Te", "4i", 0.3314, 0, 0.3344], ["Te", "4i", 0.3512, 0, 0.9395]], "relaxed_in": "PBE0", "starting_structure": "a measured one from the Crystallography Open Database"}, "notes_on_the_results": {"notes": ["Elastic constants in GPa (atoms relaxed under strains of about 1%, x along a and y in the plane of a and b): C₁₁ = 8.1, C₁₂ = 5.7, C₁₃ = 9.7, C₂₂ = 68.1, C₂₃ = 9.0, C₃₃ = 37.5, C₄₄ = 14.2, C₅₅ = 9.8, C₆₆ = 7.0, C₁₅ = 5.5, C₂₅ = 5.0, C₃₅ = 15.6, C₄₆ = 8.1.", "A polycrystal, by Hill's mean: bulk modulus 11.0 GPa, shear modulus 7.9 GPa, Young's modulus 19.1 GPa, Poisson's ratio 0.21. The crystal is so anisotropic that the mean is only a rough guide, since Reuss's and Voigt's bounds put the bulk modulus between 4.0 and 18.1 GPa and the shear modulus between 3.6 and 12.2 GPa.", "Held at the hybrid's lattice and not its own, and with its atoms relaxed, r²SCAN gives a bulk modulus of 11.6 GPa and a shear modulus of 8.2 GPa."]}, "run_times": {"this_calculation": ["r²SCAN relaxation in a fixed cell for the elastic constants, 9 runs (12 atoms, 60 k-points): from 24 s to 68 s (both of those: 5 steps) on 16 vCPUs, summing to 6.5 min.", "PBE0 relaxation in a fixed cell for the elastic constants, 8 runs (12 atoms, 15 k-points, 3 steps): 2.4 to 7.7 min each on 16 vCPUs, summing to 36 min.", "r²SCAN single point for the elastic constants, 16 runs (12 atoms): from 5 s (15 k-points) to 21 s (60 k-points) on 4 vCPUs (AMD EPYC), summing to 2.7 min.", "Together these used 12 vCPU-hours."]}}